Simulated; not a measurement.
{"formula": "PbCuAsS3", "space_group": "Pmn2_1", "property": "relaxed structure and ground state", "method": {"name": "rev-vdW-DF2", "program": "VASP 6.6.1", "in_general": "The crystal is relaxed with density functional theory in VASP, a plane-wave PAW code, using rev-vdW-DF2, a nonlocal van der Waals functional, with spin. DFT starts from a learned potential's guess (PET-MAD or PET-OMat) where that lies near the starting structure, and from the starting structure too where the guess goes far. A few collinear magnetic orders are tried wherever a moment survives, and the relaxation keeps the starting symmetry unless such an order lowers it. All this is at 0 K, for perfectly ordered crystals, without zero-point energy, spin–orbit coupling or a Hubbard U. VASP gives the energies, forces and stresses, and our own optimiser moves the atoms and the cell, with the stress corrected for the finite cutoff.", "caveats": ["Spin–orbit coupling, which is left out, may narrow or close this gap. In our tests on 186 insulators with lead, pooled over methods from PBE and r²SCAN to hybrids and G₀W₀, it took 0.3 eV off the gap in the median, and up to 1.4."]}, "values": {"volume_Å3_per_atom": 22.62, "density_g_per_cm3": 5.41, "formation_energy_eV_per_atom": -0.35, "band_gap_eV": 0.76, "least_direct_gap_eV": 0.76, "magnetic_order": "none"}, "structure": {"cell": {"a": 7.674, "b": 8.082, "c": 8.754}, "sites": [["Pb", "2a", 0, 0.0577, 0], ["Pb", "2a", 0, 0.4203, 0.3071], ["Cu", "4b", 0.2403, 0.2231, 0.7398], ["As", "2a", 0, 0.0032, 0.4701], ["As", "2a", 0, 0.5646, 0.8846], ["S", "2a", 0, 0.2527, 0.5929], ["S", "2a", 0, 0.7215, 0.107], ["S", "4b", 0.2247, 0.0592, 0.3026], ["S", "4b", 0.2293, 0.3937, 0.9532]], "relaxed_in": "rev-vdW-DF2", "starting_structure": "a measured one from the Crystallography Open Database", "before_relaxation": {"space_group": "Pmn2_1", "cell": {"a": 7.634, "b": 8.076, "c": 8.737}, "sites": [["Pb", "2a", 0, 0.0537, 0], ["Pb", "2a", 0, 0.421, 0.3134], ["Cu", "4b", 0.2411, 0.2257, 0.7348], ["As", "2a", 0, 0.0041, 0.4646], ["As", "2a", 0, 0.5632, 0.8809], ["S", "2a", 0, 0.2515, 0.5863], ["S", "2a", 0, 0.722, 0.0997], ["S", "4b", 0.2247, 0.0587, 0.3013], ["S", "4b", 0.2294, 0.3958, 0.9507]]}}, "measured": ["Measured at an unlisted temperature: a = 7.634 Å, b = 8.076 Å and c = 8.737 Å (Edenharter et al., Zeitschrift für Kristallographie 131, 397, 1970; COD 9008199). The relaxed volume is 0.8% larger. In the measured cell, the relaxed fractional coordinates put every atom within 0.08 Å of its measured place."], "notes_on_the_results": {"notes": ["Relaxed PbCuAsS₃: space group Pmn2_1, 24 atoms in the primitive cell, 22.62 Å³ per atom, 5.41 g/cm³", "Neighbours: Pb1 has 7 S at 2.87 to 3.26 Å and 2 Cu at 3.22 Å [1 more S at 3.90 Å]. Pb2 has 6 S (4 at 2.85 to 3.00 and 2 at 3.39 Å) [2 more S at 3.57 Å]. Cu has 4 S at 2.26 to 2.36 Å and 1 Pb at 3.22 Å [CuS₄ tetrahedron, angles 102 to 113°]. As1 and As2 have 3 S at 2.29 to 2.32 Å [AsS₃ trigonal pyramid]. S1 has 2 Cu at 2.26 Å, 1 As at 2.29 Å and 1 Pb at 2.85 Å. S2 has 1 As at 2.32 Å, 2 Cu at 2.35 Å and 2 Pb at 2.87 and 3.00 Å. S3 has 1 As at 2.31 Å, 1 Cu at 2.36 Å (As–S–Cu 92°) and 3 Pb (1 at 2.89, 1 at 3.16 and 1 at 3.39 Å). S4 has 1 As at 2.32 Å, 1 Cu at 2.32 Å (As–S–Cu 100°) and 2 Pb at 2.87 and 3.26 Å. The shortest Pb–As distance is 3.66 Å, Cu–Cu 3.69 Å and Pb–Pb 3.98 Å.", "Formation energy: −0.350 eV per atom, from fcc Pb (space group Fm-3m), fcc Cu (space group Fm-3m), grey As (space group R-3m) and orthorhombic S₈ (space group Fddd).", "Magnetism: no moments survive from a start with parallel spins.", "Band gap (rev-vdW-DF2): 0.76 eV, direct, at Γ. Spin–orbit coupling, which is left out, may narrow or close this gap. In our tests on 186 insulators with lead, pooled over methods from PBE and r²SCAN to hybrids and G₀W₀, it took 0.3 eV off the gap in the median, and up to 1.4."]}, "run_times": {"this_calculation": ["The learned potential PET-MAD, first guess at the structure, which DFT may not use (24 atoms): 19 s on 4 vCPUs (AMD EPYC).", "VASP, rev-vdW-DF2 single point, 3 runs (24 atoms): from 97 s (8 k-points, spin-polarised, light settings) to 4.9 min (64 k-points) on 32 vCPUs (AMD EPYC), summing to 10 min.", "The learned potential PET-OMat, finite-difference Hessian to precondition DFT's relaxation (24 atoms): 16 s on 4 vCPUs (Intel Xeon).", "VASP, rev-vdW-DF2 relaxation (24 atoms, 3×3×3 k-mesh, 5 steps): 9.4 min on 32 vCPUs (AMD EPYC).", "VASP, rev-vdW-DF2 single point with band energies (24 atoms, 36 k-points, bands at 87 k-points): 11 min on 32 vCPUs (AMD EPYC).", "Together these used 16 vCPU-hours."]}}